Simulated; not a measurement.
{"formula": "ZnRhF5", "space_group": "C2/c", "property": "point defect", "of": {"defect": "In on Zn's site"}, "method": {"name": "r²SCAN supercell at one k-point, searched from several starting structures in PBEsol, relaxed in VASP, given its energies by single points in our DFT code, corrected for its size, and set against HSE06's band edges", "program": "VASP 6.6.1 for the supercells' structures, with our DFT code for their energies, our DFT code for the band edges and the permittivity, and pydefect 0.10.1 for the correction", "known_error": "Twenty donors' levels were 0.15 eV from measured ones on average, but the seven deeper than 0.1 eV were 0.4 off and the worst 1.4; formation energies were 0.5 eV off for Schottky and Frenkel pairs, nearly all in halides, and a like calculation of neutral oxygen vacancies was 0.8 eV off. All those tests but the oxygen vacancies' had VASP's energies for the supercells, and not our DFT code's. The cells weren't relaxed again in our DFT code, which would usually change the energies only slightly. A capture's relaxation and emission peak are more sensitive to that."}, "notes": ["Charges from +1 to −1 were calculated, in a supercell of 70 atoms whose images lie 9.7 Å apart. There, at one mean-value k-point, away from Γ, VASP relaxed ten defect structures with PBEsol, and then, with r²SCAN, the best at each charge that the defect held. A relaxation stops, often at its first step in the second functional, once it is predicted to gain under 4 meV more in the first or 8 meV in the second, and that gain is counted. One that runs out of steps may have up to 50 meV left. The size correction (after Kumagai and Oba) uses a static permittivity of 5.1 to 12.5 by axis.", "Only the nearest neighbours are listed, so longer bonds may be left out. In such a compound of Rh, HSE06's gap may be too wide as well as too narrow, and the levels' depths err with it. The edges' error also passes into the formation energies of charged states, and of those with a shallow or localised carrier.", "The remaining notes are on the crystal's structure and ground state.", "In our tests on compounds of Rh, Ir, Pd, Pt or Au with oxygen or a halogen, the gap in r²SCAN was typically 30 to 50% narrower than HSE06's, which may itself be too wide."], "caution": "Some of these results are doubtful; see the notes after them.", "values": {"host_band_gap_eV": 3.23, "stable_charges": [1, 0], "further_charges_may_be_stable": true, "transition_levels": [{"charges": "+1/0", "above_valence_band_eV": 2.0, "below_conduction_band_eV": 1.23, "kind": "electron localised at the defect"}], "formation_energy_with_fermi_level_at_valence_band_top_eV": {"+1": -1.5, "0": 0.5}, "formation_energy_with_fermi_level_in_mid_gap_eV": 0.11, "growth_for_these_energies": {"favours_the_defect": "most", "chemical_potentials_from_elements_at_0_K_eV": {"In": -3.97, "Zn": -2.94}, "in_equilibrium_with": ["the phases into which the crystal would decompose, in its place", "elemental Rh", "solid RhF₃ from the Materials Project", "solid ZnF₂ from the Materials Project", "solid InF₃ from the Materials Project"]}, "unpaired_electrons": {"+1": 0, "0": 1}, "capture_of_a_carrier": {"charge_before": 0, "captures": "hole", "zero_phonon_line_eV": 2.0, "relaxation_energy_eV": 0.85, "mean_phonon_energy_meV": 47, "huang_rhys_factor": 18.1, "classical_barrier_to_nonradiative_capture_eV": 0.39, "emission_peak_if_radiative_eV": 1.15, "emission_width_at_300_K_eV": 0.56}}, "structure": {"cell": {"a": 8.333, "b": 6.293, "c": 7.351, "beta": 114.21}, "sites": [["Zn", "4e", 0, 0.4811, 0.25], ["Rh", "4a", 0, 0, 0], ["F", "4e", 0, 0.1179, 0.25], ["F", "8f", -0.035, 0.3059, 0.5337], ["F", "8f", 0.2482, 0.5662, 0.8546]], "relaxed_in": "r²SCAN", "starting_structure": "a calculated one from the Alexandria database"}, "ground_state": {"method": "r²SCAN", "program": "our DFT code", "energy_above_hull_meV_per_atom": 71, "magnetic_order": "none"}, "notes_on_the_results": {"notes": ["Aligned by the mean electrostatic potential, HSE06's valence-band top lies 1.28 eV below r²SCAN's, and its conduction-band bottom 0.65 eV above r²SCAN's, whose gap is 1.29 eV with the supercell's settings. Unless it is said below, a deep level stays put while those edges move, so its depth changes by that edge's shift.", "The formation energies and levels are from single points in our DFT code with r²SCAN, at the same k-point, on the structures that VASP relaxed: the perfect cell's and the defect's at charges of +1 and 0, and also as the trapped electron distorts it. The elements' energies are our DFT code's too, as the chemical potentials are. The structures, the spins, the orbitals that decide which states count and the relaxation that follows a capture are VASP's. So are r²SCAN's own gap and band edges above, and the energy by which the perfect crystal traps a carrier, which therefore compares only roughly with the energies here.", "At the level (+1/0) the electron is localised on a single Rh (one with 6 F neighbours). Its energy is taken from the orbital that it fills, in the distorted cell with that orbital empty, since r²SCAN would spread it out, and moves with the conduction-band bottom from r²SCAN to HSE06. It isn't known whether the defect can turn negative, since no starting structure put a second electron into the first one's distortion.", "At a charge of +1, it has 7 F at 2.03 to 2.32 Å, where Zn had 7 F at 1.91 to 2.48 Å. At a charge of 0 the defect has the localised electron. 67% of its orbital is on one Rh, with 6% on one F nearby. The Rh's 6 bonds to F, of 1.97 to 2.02 Å, lengthen by between 0.01 and 0.13 Å.", "These energies put the crystal 71 meV per atom above its competing phases of other formulas, so it is taken as level with them, which narrows the chemical potentials' range or fixes them.", "At a charge of 0 the defect can capture a hole from the valence-band top, which frees 2.00 eV. The atoms then move, by 2.9 amu^½ Å in mass-weighted distance, and give 0.85 eV to phonons, so the emission peaks at 1.15 eV. Of that relaxation, 0.35 eV is the correction for the cell's size, mostly for the ions' polarisation beyond it. The motion and its forces are only those within the cell. By the forces that set off that motion, the phonons' mean energy is 47 meV, and so the Huang–Rhys factor is 18. That makes the band 0.47 eV wide at half its height in the cold, and 0.56 eV at 300 K. The two states' parabolas cross 0.39 eV up, which is the classical barrier to capture without light. Any error in HSE06's gap passes into these energies. Stiff modes rule the phonons' mean energy, so the Huang–Rhys factor is a lower bound. The hole is taken from its band's edge, though by this method it first traps itself in this crystal, by 0.76 eV, which would lower the zero-phonon line by as much. In our tests in GaN, this method's emission peaks were 0.15 to 0.9 eV too low.", "At a charge of −1 the extra electrons spread widely from each of the search's usual starting structures that settled in PBEsol, whose conduction band lies too low. So four distorted starting structures were relaxed again at a k-point where that band lies 0.23 eV higher. None gave a settled structure with those electrons localised in the gap. A DX centre isn't ruled out.", "By this method an electron also traps itself in the perfect crystal, by 0.61 eV, so no more than the rest of its depth binds it to the defect.", "F₂ is taken as no richer than at 1000 K and 1 bar, and all else is at 0 K. With the Fermi level less than 1.50 eV above the valence-band top its energy is below zero, so it would form until it had pushed the Fermi level back. No growth is in equilibrium with so unstable a crystal. Its own atoms' chemical potentials are on average 0.07 eV higher than those that are used, and one element's may be many times that, which would shift the formation energies, but not the levels.", "The remaining notes are on the crystal's structure and ground state.", "The crystal's relaxation moved far from the starting structure."]}, "run_times": {"this_property": ["Our DFT code, r²SCAN single point (14 atoms, 63 k-points): 5 s on 4 vCPUs (AMD EPYC).", "Our DFT code, HSE06 single point with band energies (14 atoms, 98 k-points, bands at 2 k-points): 72 s on 16 vCPUs (Intel Xeon).", "Our DFT code, r²SCAN single point with band energies (14 atoms, 128 k-points, bands at 4 k-points): 7 s on 4 vCPUs (AMD EPYC).", "Our DFT code, r²SCAN DFPT Γ-point phonons, permittivity and Born charges with their ground state (14 atoms, 147 k-points, further k-points of its own for the field's response): 86 s on 16 vCPUs (Intel Xeon).", "pydefect, finite-size charge corrections, 20 runs: 2 to 4 s each on 4 vCPUs, summing to 48 s.", "Our DFT code, r²SCAN single point, 4 runs (70 atoms, 1 k-point): from 18 s to 38 s (spin-polarised) on 4 vCPUs (Intel Xeon), summing to 96 s.", "Our DFT code, r²SCAN single point with band energies (14 atoms, 128 k-points, bands at 15 k-points): 14 s on 4 vCPUs (Intel Xeon).", "Its runs, timed or not, include those on the perfect crystal, and any on an element, but not those behind its hull of competing phases."]}}